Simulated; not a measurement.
{"formula": "Sc5Sn3", "space_group": "P6_3/mcm", "property": "relaxed structure and ground state", "method": {"name": "PBEsol", "program": "dft", "in_general": "The crystal is relaxed with density functional theory in a plane-wave PAW code, using PBEsol, a GGA functional, with spin. DFT starts from a learned potential's guess (PET-MAD or PET-OMat) where that lies near the starting structure, and from the starting structure too where the guess goes far. A few collinear magnetic orders are tried wherever a moment survives, and the relaxation keeps the starting symmetry unless such an order lowers it. All this is at 0 K, for perfectly ordered crystals, without zero-point energy, spin–orbit coupling, a Hubbard U or long-range dispersion forces."}, "values": {"volume_Å3_per_atom": 22.68, "density_g_per_cm3": 5.32, "formation_energy_eV_per_atom": -0.745, "band_gap_eV": 0.0, "magnetic_order": "none"}, "structure": {"cell": {"a": 8.35, "c": 6.009}, "sites": [["Sc", "4d", "1/3", "2/3", 0], ["Sc", "6g", 0.2362, 0, 0.25], ["Sn", "6g", 0.605, 0, 0.25]], "relaxed_in": "PBEsol", "starting_structure": "a measured one from the Crystallography Open Database", "before_relaxation": {"space_group": "P6_3/mcm", "cell": {"a": 8.35, "c": 6.055}, "sites": [["Sc", "4d", "1/3", "2/3", 0], ["Sc", "6g", 0.2376, 0, 0.25], ["Sn", "6g", 0.6049, 0, 0.25]]}}, "measured": ["Measured at an unlisted temperature: a = 8.350 Å and c = 6.055 Å (Derkach et al., Zeitschrift für Kristallographie - New Crystal Structures 212, 290, 1997; COD 8104090). The relaxed volume is 0.8% smaller. In the measured cell, the relaxed fractional coordinates put every atom within 0.02 Å of its measured place."], "notes_on_the_results": {"notes": ["Relaxed Sc₅Sn₃: space group P6_3/mcm, 16 atoms in the primitive cell, 22.68 Å³ per atom, 5.32 g/cm³", "Neighbours: Sc1 has 6 Sn at 2.97 Å and 8 Sc (2 at 3.00 and 6 at 3.59 Å). Sc2 has 5 Sn (2 at 2.87, 1 at 3.08 and 2 at 3.28 Å) and 10 Sc (2 at 3.42 and 8 at 3.59 Å). Sn has 9 Sc at 2.87 to 3.28 Å and 2 Sn at 3.48 Å.", "Formation energy: −0.745 eV per atom, from hcp Sc (space group P6_3/mmc) and white Sn (space group I4_1/amd; PBEsol puts this form 26 meV per atom lower than grey Sn).", "Magnetism: no moments. No lower state came from starting with parallel or opposed spins.", "Band gap (PBEsol): none, so it is a metal. The density of states at the Fermi level, averaged over about 0.1 eV, is 0.67 per eV per atom."]}, "run_times": {"this_calculation": ["PBEsol single point, 9 runs (16 atoms): from 10 s (150 k-points, light settings) to 50 s (150 k-points, spin-polarised, light settings) on 4 vCPUs (Intel Xeon), summing to 4.0 min.", "PBEsol single point, 3 runs (16 atoms, 150 k-points, spin-polarised, light settings): 12 to 23 s each on 16 vCPUs (AMD EPYC), summing to 48 s.", "PBEsol relaxation (16 atoms, 150 k-points, 5 steps): 6 s on 16 vCPUs (AMD EPYC).", "PBEsol single point with band energies (16 atoms, 175 k-points, bands at 78 k-points): 10 s on 16 vCPUs (AMD EPYC).", "Together these used 33 vCPU-minutes."]}}